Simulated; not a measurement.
{"formula": "Ba2ZnSnSe5", "space_group": "Cmc2_1", "property": "refractive index and optical absorption", "method": {"name": "r²SCAN+rVV10 by independent particles, moved to HSE06's gap, without excitons, local fields, phonons or spin–orbit coupling", "program": "dft", "known_error": "In our tests on 54 crystals with direct gaps over 1.2 eV, it missed the refractive index measured below the gap by 3% on average, while Abbe numbers were about a quarter too high, and absorption near the edge was often only half the measured."}, "caution": "Some of these results are doubtful; see the notes after them.", "values": {"refractive_index_at_long_wavelengths": 2.72, "electronic_permittivity": 7.39, "refractive_index_at_589_nm": 2.83, "refractive_index_at_589_nm_by_polarisation": {"along a": 2.98, "along b": 2.8, "along c": 2.71}, "birefringence_at_long_wavelengths": 0.051, "birefringence_at_589_nm": 0.268, "abbe_number": null, "onset_of_direct_absorption_at_1_per_μm_eV": 0.78, "onset_above_band_gap_eV": 0.08, "onset_of_direct_absorption_at_10_per_μm_eV": 2.42, "direct_absorption_at_589_nm_per_μm": 7.1, "efficiency_of_an_ideal_solar_cell_0.5_μm_thick_by_direct_absorption_percent": 20.6}, "structure": {"cell": {"a": 4.193, "b": 18.871, "c": 12.931}, "sites": [["Ba", "4a", 0, 0.1116, 0], ["Ba", "4a", 0, 0.1261, 0.3857], ["Zn", "4a", 0, 0.4348, 0.2581], ["Sn", "4a", 0, 0.2134, 0.6723], ["Se", "4a", 0, 0.0699, 0.6553], ["Se", "4a", 0, 0.2823, 0.0326], ["Se", "4a", 0, 0.3029, 0.3182], ["Se", "4a", 0, 0.3516, 0.6908], ["Se", "4a", 0, 0.501, 0.4144]], "relaxed_in": "r²SCAN+rVV10", "starting_structure": "a calculated one from the Alexandria database"}, "ground_state": {"method": "r²SCAN+rVV10", "program": "dft", "energy_above_hull_meV_per_atom": 52, "magnetic_order": "none"}, "notes_on_the_results": {"notes": ["Every transition is moved up by 0.41 eV, which makes the least direct gap 0.70 eV, as in HSE06. That is also its band gap.", "The transition across r²SCAN+rVV10's least direct gap, at Γ, is weak: its Kane energy 2|p|²/m is 0.48 eV, as a mean over polarisations (0.00 along a, 0.00 along b and 1.4 along c). The first transition at that point whose mean Kane energy is 1 eV or more lies 2.59 eV higher.", "Some polarisation reaches 1 per μm at 0.71 eV, and at 1.07 eV all of them do, a spread of 0.36 eV. By axis, it is first reached at 0.90 eV along a, 1.07 eV along b and 0.71 eV along c.", "Up to 8 eV, the mean ε₂, smoothed by 0.1 eV, has peaks of 3.0 at 2.7 eV and 12 at 5.6 eV.", "Light of 589 nm lies above the direct gap, so the index there is the real part of a complex one, which we haven't tested and which can change fast with the wavelength. The mean index rises by 0.0066 from 656 to 486 nm, for an Abbe number of 279.3, which doesn't count, since the crystal absorbs at or near those wavelengths.", "Sunlight (AM1.5G) offers 60.7 mA/cm² above the band gap of 0.70 eV, of which a film 500 nm thick on a mirror, with no reflection at its front, absorbs 53.1. With only the radiative loss of a perfect absorber with that gap, a film's efficiency would be 20.6%. That is as uncertain as the absorption near the edge.", "The shift exceeds the gap that it corrects, so the strength of the absorption near the edge is uncertain.", "Spin–orbit coupling, which is left out, narrows the least direct gap by 0.06 eV, and may move the onsets by as much.", "The onsets share the error of HSE06's gap. In our tests on 27 semiconductors to which it gave under 1 eV, HSE06 missed the measured gap by 0.2 eV on average.", "The remaining notes are on the crystal's structure and ground state.", "In r²SCAN+rVV10, a gap as narrow as this crystal's is often half the real one, or less."]}, "run_times": {"this_property": ["HSE06 single point with band energies, 2 runs (18 atoms, 60 k-points): 61 s (bands at 2 k-points) and 79 s (bands at 5 k-points) on 32 vCPUs (AMD EPYC).", "r²SCAN+rVV10 single point with independent-particle optics (18 atoms, 81 k-points, 237 bands, k·p interpolation between the k-points): 72 s on 16 vCPUs (AMD EPYC).", "r²SCAN+rVV10 single point with independent-particle optics (18 atoms, 81 k-points, 1 k-point for the optics, 44 empty bands): 51 s on 16 vCPUs (AMD EPYC).", "Together these used 1.8 vCPU-hours."]}}